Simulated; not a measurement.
{"formula": "CaPd(BO3)2", "space_group": "R-3", "property": "infrared spectrum", "method": {"name": "r²SCAN, from the harmonic vibrations at Γ and the Born charges", "program": "dft", "known_error": "In our tests of r²SCAN on 200 measured infrared and Raman lines of 41 crystals, half of the frequencies were within 1.6% and nine in ten within 7%, soft ones worst, but no intensity was compared with a measurement."}, "notes": ["By symmetry, the optical modes are 4Ag + 4Eg, seen in Raman spectra alone; and 5Au + 5Eu, seen in infrared spectra alone.", "Only a few kinds of bond are examined in naming a mode's motion, so it may also stretch others.", "The lines are at their harmonic, transverse frequencies. Stability away from Γ wasn't calculated. Intensities are areas, averaged over directions and for a mole of the formula as it's written. A relative one has the largest as 100, and is null where symmetry forbids the line. Brackets give the direction of the field that is absorbed. Only the main shares of the kinetic energy are given.", "The remaining notes are on the crystal's structure and ground state.", "In our tests on compounds of Rh, Ir, Pd, Pt or Au with oxygen or a halogen, the gap in r²SCAN was typically 30 to 50% narrower than HSE06's, which may itself be too wide."], "values": {"infrared_active_lines": 10, "strongest_line_cm-1": 1206, "its_intensity_km_per_mol": 7791, "total_intensity_km_per_mol": 10321, "highest_polar_longitudinal_frequency_cm-1": 1336, "lines": [{"frequency_cm-1": 178, "symmetry": "Eu (⊥ c)", "relative_intensity": 4, "raman_active": false, "kinetic_energy": "Ca 58%, O 37%"}, {"frequency_cm-1": 227, "symmetry": "Eg", "relative_intensity": null, "raman_active": true, "kinetic_energy": "O 90%", "motion": "shifts BO₃ groups"}, {"frequency_cm-1": 234, "symmetry": "Au (∥ c)", "relative_intensity": 4, "raman_active": false, "kinetic_energy": "Ca 57%, O 42%"}, {"frequency_cm-1": 263, "symmetry": "Eu (⊥ c)", "relative_intensity": 0, "raman_active": false, "kinetic_energy": "O 59%, Ca 24%, Pd 16%"}, {"frequency_cm-1": 281, "symmetry": "Ag", "relative_intensity": null, "raman_active": true, "kinetic_energy": "O 88%"}, {"frequency_cm-1": 308, "symmetry": "Au (∥ c)", "relative_intensity": 0, "raman_active": false, "kinetic_energy": "O 42%, Pd 32%, Ca 26%"}, {"frequency_cm-1": 409, "symmetry": "Eg", "relative_intensity": null, "raman_active": true, "kinetic_energy": "O 89%", "motion": "turns BO₃ groups"}, {"frequency_cm-1": 446, "symmetry": "Ag", "relative_intensity": null, "raman_active": true, "kinetic_energy": "O 73%, B 27%"}, {"frequency_cm-1": 451, "symmetry": "Au (∥ c)", "relative_intensity": 2, "raman_active": false, "kinetic_energy": "O 43%, B 31%, Pd 25%"}, {"frequency_cm-1": 452, "symmetry": "Eu (⊥ c)", "relative_intensity": 13, "raman_active": false, "kinetic_energy": "O 48%, Pd 37%"}, {"frequency_cm-1": 641, "symmetry": "Eg", "relative_intensity": null, "raman_active": true, "kinetic_energy": "O 93%", "motion": "bends BO₃ groups"}, {"frequency_cm-1": 661, "symmetry": "Eu (⊥ c)", "relative_intensity": 4, "raman_active": false, "kinetic_energy": "O 92%", "motion": "bends BO₃ groups"}, {"frequency_cm-1": 732, "symmetry": "Au (∥ c)", "relative_intensity": 5, "raman_active": false, "kinetic_energy": "B 59%, O 38%", "motion": "bends BO₃ groups"}, {"frequency_cm-1": 733, "symmetry": "Ag", "relative_intensity": null, "raman_active": true, "kinetic_energy": "B 61%, O 39%", "motion": "bends BO₃ groups"}, {"frequency_cm-1": 932, "symmetry": "Ag", "relative_intensity": null, "raman_active": true, "kinetic_energy": "O 99%", "motion": "stretches B–O symmetrically"}, {"frequency_cm-1": 950, "symmetry": "Au (∥ c)", "relative_intensity": 0, "raman_active": false, "kinetic_energy": "O 98%", "motion": "stretches B–O symmetrically"}, {"frequency_cm-1": 1206, "symmetry": "Eu (⊥ c)", "relative_intensity": 100, "raman_active": false, "kinetic_energy": "B 73%, O 27%", "motion": "stretches B–O antisymmetrically"}, {"frequency_cm-1": 1269, "symmetry": "Eg", "relative_intensity": null, "raman_active": true, "kinetic_energy": "B 72%, O 28%", "motion": "stretches B–O antisymmetrically"}]}, "structure": {"cell": {"a": 4.777, "c": 16.016}, "sites": [["Ca", "3a", 0, 0, 0], ["Pd", "3b", 0, 0, 0.5], ["B", "6c", 0, 0, 0.2341], ["O", "18f", 0.0274, 0.2999, 0.2393]], "relaxed_in": "r²SCAN", "starting_structure": "a calculated one from the Open Quantum Materials Database"}, "ground_state": {"method": "r²SCAN", "program": "dft", "energy_above_hull_meV_per_atom": 20, "magnetic_order": "none"}, "notes_on_the_results": {"notes": ["The Born charges, as means over directions and each element's atoms, are 2.79 for Ca, 3.16 for Pd, 2.41 for B and −1.79 for O. A line's dipole needn't follow from the mean Born charges, since their principal values run from 2.44 to 3.50 for Ca, from 2.09 to 3.69 for Pd, from 0.48 to 3.37 for B and from −2.99 to −0.80 for O."]}, "run_times": {"this_property": ["r²SCAN DFPT Γ-point phonons, permittivity and Born charges with their ground state (10 atoms, 196 k-points, further k-points of its own for the field's response): 26 s on 16 vCPUs (Intel Xeon)."]}}